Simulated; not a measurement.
{"formula": "CdZnTe2", "space_group": "P-4m2", "property": "core-level binding energy in X-ray photoemission", "of": {"line": "Cd 3d5/2"}, "method": {"name": "HSE06 without the valence electrons' spin–orbit coupling, with a core electron taken out of one atom in a supercell of 32 atoms, and the valence electrons relaxed (ΔSCF)", "program": "dft", "known_error": "In our tests without moments, this calculation in HSE06 put 15 measured lines of elements past Ti too low by 0.4 to 2.8 eV, so only differences between one element's crystals should be set against measurements."}, "notes": ["The hole leaves the supercell charged. The DFT code adds 0.27 eV for its periodic images, with the electrons' permittivity of 7.7 that it gives in r²SCAN.", "Counted from the valence band's top, an energy tells as much of that top as of the atom's charge, and a spectrum that is counted from the Fermi level would lie higher.", "If the valence band's top is mainly of the p states of Te, spin–orbit coupling would raise it, and the energy with it, by tenths of an eV.", "The energies are the calculation's own, with no measured line to set their scale. In the supercell, the DFT code's search for a lower state of the electrons was off. Satellites, vibrations and surfaces are left out.", "The remaining notes are on the crystal's structure and ground state.", "The gap in r²SCAN+rVV10 is typically 20 to 30% too narrow, by our tests.", "With spin–orbit coupling a gap in r²SCAN+rVV10 is usually too narrow, so it needn't be nearer the real one than the gap without."], "values": {"binding_energy_from_the_valence_band_top_eV": 402.24, "counted_from": "the valence band's top"}, "structure": {"cell": {"a": 4.436, "c": 6.346}, "sites": [["Cd", "1a", 0, 0, 0], ["Zn", "1c", 0.5, 0.5, 0.5], ["Te", "2g", 0, 0.5, 0.2705]], "relaxed_in": "r²SCAN+rVV10", "starting_structure": "an ordered model of a disordered alloy, made by putting other elements into a structure from the Materials Project or the Crystallography Open Database and relaxing it with the learned potential PET-OMat"}, "ground_state": {"method": "r²SCAN+rVV10", "program": "dft", "energy_above_hull_meV_per_atom": 12, "magnetic_order": "none"}, "notes_on_the_results": {"notes": ["The same calculation in plain r²SCAN gives 404.76 eV. Part of that difference is the core's own, and alike in all of the element's crystals.", "The remaining notes are on the crystal's structure and ground state.", "Another structure of this formula, one from the Materials Project in space group I-42d, lies 8 meV per atom below the crystal."]}, "run_times": {"this_property": ["HSE06 single point (4 atoms, 64 k-points): 12 s on 16 vCPUs (AMD EPYC).", "r²SCAN DFPT permittivity and Born charges with their ground state (4 atoms, 150 k-points, 486-point k-mesh for the density and further k-points of its own for the field's response): 43 s on 4 vCPUs (AMD EPYC).", "pydefect, image-charge correction: 2 s on 4 vCPUs (AMD EPYC).", "HSE06 ΔSCF core-level binding energy from a ground state and a spin-polarised core-hole run (32 atoms, 2×2×2 k-mesh): 8.1 min on 32 vCPUs (AMD EPYC).", "r²SCAN+rVV10 single point (4 atoms, 64 k-points): 5 s on 4 vCPUs (AMD EPYC).", "r²SCAN single point (4 atoms, 64 k-points): 7 s on 4 vCPUs (AMD EPYC).", "r²SCAN ΔSCF core-level binding energy from a ground state and a spin-polarised core-hole run (32 atoms, 2×2×2 k-mesh): 42 s on 16 vCPUs (AMD EPYC).", "Together these used 4.6 vCPU-hours."]}}